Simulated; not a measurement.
{"formula": "NpCl4", "space_group": "I4_1/amd", "property": "orbital make-up of the electronic states", "method": {"name": "r²SCAN+U (U = 1 eV on Np), with Löwdin's projections of the states", "program": "dft", "known_error": "We haven't tested it with a U on an f shell, and without a U another choice of orbitals often changes a share by 10 to 60% of itself, and typically moves a centre by 0.1 eV, or by 0.3 for an early metal's d and 0.7 for a metal's p."}, "notes": ["The DFT code projects the states on free atoms' orbitals, made orthogonal by Löwdin's method, and our own script averages over energy, so counts and shares are approximate.", "A shell's centre is the mean energy of the middle 80% of its filled states, over all its element's atoms, and its marks are the means around their 10% and 90% points. Its count includes its share of the bonds, so a formally empty shell has one too.", "Energies are from the valence-band top, and states are counted down to −12 eV, or −17 for Np 6d and Cl 3p. A shell may have gaps between its marks, so its centre is a mean and needn't be a level. Weight in a distant band can pull a mark far out, and the centre too.", "The U lowers the filled states of the shell that it acts on and raises the empty ones, so these figures depend on its size.", "In reality the 5f states of Np are much changed by spin–orbit coupling and by correlation, which are left out, so their figures are only a rough guide.", "The shares of the highest filled and the lowest empty state are means over any states that are degenerate with them. Those within 0.3 eV can differ, since a flatter band nearby can outweigh that state.", "The rest of the states lies in shells that aren't named, such as most elements' outer s, or in no orbital, as between the atoms. Most metals' empty p shells aren't projected on, so their neighbours' counts and shares take in part of that weight.", "The d shell of Np is wide enough to take in part of the neighbours' states, so its weight in the filled states can be too high.", "The remaining notes are on the crystal's structure and ground state.", "A real form can lie above another if it is made at high pressure or temperature. DFT can also misrank two forms, as r²SCAN puts rutile above anatase, and hcp Co above bcc.", "The ground state's moments on neptunium are the spins alone, without the orbital moments that spin–orbit coupling brings. The real moments on neptunium, and their order, may be quite different, or they may vanish.", "r²SCAN+U can choose the wrong magnetic order, or give one to a crystal that really has none."], "caution": "The crystal's structure or ground state is in some doubt; see the notes after the results.", "structure": {"origin_choice": 2, "cell": {"a": 8.326, "c": 7.612}, "sites": [["Np", "4a", 0, 0.75, 0.125], ["Cl", "16h", 0, 0.0623, 0.1934]], "relaxed_in": "r²SCAN+U (U = 1 eV on Np)", "starting_structure": "a measured one from the Crystallography Open Database"}, "values": {"filled_shells": {"Np 6d": {"electrons_per_atom": 2.1, "centre_eV": null, "lower_mark_eV": null, "upper_mark_eV": -1.4}, "Np 5f": {"electrons_per_atom": 3.7, "centre_eV": -1.19, "lower_mark_eV": -2.4, "upper_mark_eV": -0.4}, "Cl 3p": {"electrons_per_atom": 5.3, "centre_eV": -1.8, "lower_mark_eV": -3.3, "upper_mark_eV": -0.6}}, "shares_within_0.3_eV_of_the_valence_band_top_percent": {"Cl 3p": 62, "Np 5f": 35, "Np 6d": 1, "the rest": 1}, "shares_within_0.3_eV_of_the_conduction_band_bottom_percent": {"Np 5f": 90, "Cl 3p": 7, "Np 6d": 1, "the rest": 1}, "shares_of_the_highest_filled_state_percent": {"Cl 3p": 92, "Np 5f": 8, "the rest": 1}, "shares_of_the_lowest_empty_state_percent": {"Np 5f": 92, "Cl 3p": 5, "Np 6d": 3, "the rest": 1}, "other_spins_edge_below_the_valence_band_top_eV": 0.11, "other_spins_edge_above_the_conduction_band_bottom_eV": 0.94, "top_and_bottom_have_opposite_spins": false}, "ground_state": {"method": "r²SCAN+U", "program": "dft", "energy_above_hull_meV_per_atom": 7, "magnetic_order": "ferromagnetic"}, "notes_on_the_results": {"notes": ["Part of Np 6d lies far down, among the s bands, which pull its lower mark down to −14.0 eV, and can pull its centre too, which comes out at −4.73 eV, so neither is given as a value.", "The remaining notes are on the crystal's structure and ground state.", "The crystal lies 7 meV per atom above another structure of this formula, one built by analogy with a form of UBr₄, in space group C2/m.", "An order of the f orbitals strains the crystal by up to 0.3% and shifts atoms by up to 0.06 Å, which is averaged out in the structure that is given.", "The electrons with a U may settle in several states, and this is the lowest that a search found in this cell."]}, "run_times": {"this_property": ["r²SCAN+U single point with density of states (10 atoms, 5×5×5 k-mesh, 10×10×10 k-mesh for the density of states, spin-polarised): 54 s on 16 vCPUs (AMD EPYC)."]}}